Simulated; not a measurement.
{"formula": "BaSeS2", "space_group": "P-42_1m", "property": "second-order optical susceptibility", "method": {"name": "r²SCAN perturbation theory to third order, for the electrons at low frequency with the ions held, on the structure from r²SCAN+rVV10", "program": "The DFT code, with our own scripts for the figures over directions", "known_error": "In our tests on 17 crystals with gaps over 1.5 eV in r²SCAN, a main entry was typically 15% from the one measured with infrared light and at worst 3 times it, in NaNO₂, and small entries were far rougher."}, "notes": ["The response has local fields but no excitons, and keeps r²SCAN's own gap, which is about 1.6 eV on its k-mesh, though a mesh can miss the band edges.", "d is half of χ⁽²⁾, in Voigt's notation with x, y and z along a, b and c. Symmetry, and Kleinman's at low frequency, gives the entries that aren't listed, and all change sign in the inverted crystal.", "A powder's d is Kurtz and Perry's root mean square over orientations, which ignores phase matching. The largest d is a size, without its sign.", "The remaining notes are on the crystal's structure and ground state.", "The gap in r²SCAN+rVV10 is typically 20 to 30% too narrow, by our tests."], "structure": {"cell": {"a": 7.051, "c": 4.088}, "sites": [["Ba", "2a", 0, 0, 0], ["Se", "2c", 0, 0.5, 0.1783], ["S", "4e", 0.1855, 0.6855, 0.4838]], "relaxed_in": "r²SCAN+rVV10", "starting_structure": "a calculated one from the Open Quantum Materials Database"}, "values": {"powder_d_pm_per_V": 1.42, "largest_d_with_pump_and_harmonic_polarised_alike_pm_per_V": 1.94, "light_polarised_for_that_d": "at θ = 55° from z and φ = 45° from x", "d_pm_per_V": {"d14": -1.68}, "refractive_indices_for_light_polarised": {"across c": 2.531, "along c": 2.466}, "miller_ratio_pm_per_V": 0.01}, "ground_state": {"method": "r²SCAN+rVV10", "program": "dft", "energy_above_hull_meV_per_atom": 0, "magnetic_order": "none"}, "notes_on_the_results": {"notes": ["Miller's ratio is the powder's d over the cube of the mean linear susceptibility. The run bounds its own numerical error at 0.02 pm/V in an entry of d."]}, "run_times": {"this_property": ["r²SCAN DFPT Raman tensors and χ⁽²⁾ with their ground state (8 atoms, 96 k-points, 225-point k-mesh for the density and further k-points of its own for the field's response): 65 s on 16 vCPUs (AMD EPYC)."]}}